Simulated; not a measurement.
{"formula": "Ba7Hf(BO3)6", "space_group": "R-3", "property": "large polarons", "method": {"name": "r²SCAN, by Fröhlich's model and Feynman's solution of it, from the band masses, the Born charges and the vibrations at Γ", "program": "dft", "known_error": "In our tests on six simple semiconductors and halides, the electrons' coupling lay within 20% of the value that follows from measurements in five (listed by Devreese, arXiv:cond-mat/0004497) and was half of it in CuCl (whose measured phonon we took from memory), and holes, edges of d or f bands and compounds of Pb, Bi or Po weren't tested."}, "notes": ["Spin–orbit coupling is left out. Where an edge is made of the levels of Hf, other than s levels, it can change that carrier's mass severalfold, and the other values change with the mass.", "Masses are in electron masses, at the polar phonons' energy from each band edge, and α is the Fröhlich coupling. The model leaves out short-range forces, which can trap a carrier whatever its α.", "Here k is in the reciprocal vectors of the cell that is given.", "The remaining notes are on the crystal's structure and ground state.", "The gap in r²SCAN is typically 20 to 30% too narrow, by our tests."], "structure": {"cell": {"a": 13.14, "c": 9.674}, "sites": [["Ba", "3a", 0, 0, 0], ["Ba", "18f", 0.0392, 0.4669, 0.3082], ["Hf", "3b", 0, 0, 0.5], ["B", "18f", 0.0582, 0.1944, 0.2487], ["O", "18f", 0.0038, 0.2541, 0.2043], ["O", "18f", 0.0373, 0.1483, 0.3847], ["O", "18f", 0.0435, 0.8654, 0.1685]], "relaxed_in": "r²SCAN", "starting_structure": "a guess, made by putting other elements into another crystal's structure, and relaxing or resizing it with learned potentials"}, "values": {"electron_frohlich_coupling": 3.59, "electron_polaron_binding_meV": 180, "electron_polaron_mass_m_e": 1.7, "hole_frohlich_coupling": null, "hole_polaron_binding_meV": null, "hole_polaron_mass_m_e": null, "mean_longitudinal_polar_phonon_meV": 48}, "ground_state": {"method": "r²SCAN", "program": "dft", "energy_above_hull_meV_per_atom": 0, "magnetic_order": "none"}, "notes_on_the_results": {"notes": ["ε∞ is 3.12 and ε₀ is 12.2, and 1/ε∞ − 1/ε₀, as a mean over directions, is 0.239. The longitudinal polar modes that screen most lie between 23 and 162 meV. One mean stands for them only roughly.", "Electrons, at Γ: the conductivity mass is 0.74, and α uses ⟨√m⟩² = 0.71. Summed over the polar modes, α is 3.59, and with a mean phonon of 48 meV the length √(ħ/2mω) is 10.6 Å. The polaron is bound by 180 meV, and its mass is 1.7.", "Holes, at a point near k = (0.11, 0.52, 0.17): the conductivity mass is 7.1, and α uses ⟨√m⟩² = 8.0. Summed over the polar modes, α is 12.09, and with a mean phonon of 48 meV the length √(ħ/2mω) is 3.2 Å. The polaron is bound by 876 meV, and its mass is 2800. With the band's anisotropy, the coupling adds to the polaron's mass, to first order, as α = 15.01 would in a round band. By direction and band, the masses run from about 2.5 to 40 or more, so one mass stands for them only roughly. The polaron's binding and mass are unsure, since so strongly coupled a carrier may well trap itself and hop, which a large polaron's model doesn't describe. None of these numbers for the holes counts as a value, since in some directions their band turns back short of the energy at which its mass is fitted, so that the fitted masses jump from one direction to the next.", "Each band within 0.12 eV of an edge is calculated out to 0.4 Å⁻¹ from it, and interpolated smoothly between the calculated directions. The conductivity mass is from the carriers' mean squared speed in those bands, by Boltzmann's weights. Their kT is set to two fifths of the phonons' energy, so that a parabolic band's current would be carried at that energy.", "For the coupling and the range of masses, a band is taken as a parabola in each direction, which understates α and the polaron's mass where it flattens further out. Where it doesn't reach the phonons' energy, the parabola is fitted where it comes nearest to that, and is rough. In the coupling, a split-off band counts by its Boltzmann factor at 300 K, or is left out if it's over 0.04 eV away and flat in some direction. A polaron's mass is the conductivity mass times the factor that Feynman's whole solution gives for the ellipsoid that best fits its band."]}, "run_times": {"this_property": ["r²SCAN DFPT Γ-point phonons, permittivity and Born charges with their ground state (32 atoms, 3×3×3 k-mesh, further k-points of its own for the field's response): 61 s on 16 vCPUs (AMD EPYC).", "r²SCAN single point with band energies, 2 runs (32 atoms, 3×3×3 k-mesh): 25 s (bands at 77 k-points) and 72 s (bands at 393 k-points) on 16 vCPUs (AMD EPYC).", "Together these used 42 vCPU-minutes."]}}